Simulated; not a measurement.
{"property": "core-level binding energies and their shifts (XPS)", "surface": "bare Rh(111)", "species": "MoCl5 (molybdenum pentachloride), adsorbed whole. Its Mo is bonded to 3 Rh of the surface; 2 of its Cl are each bonded to 1 Rh of the surface; 2 of its Cl are each bonded to 2 Rh of the surface.", "structure_from": "r²SCAN+rVV10 in our DFT code relaxed it, after a search with a learned potential. It's the lowest structure found in which the adsorbate stays whole, and its reactions, which may lead lower, weren't searched for. In that functional it lies at -5.09 eV from the clean slab and the free adsorbate.", "series": ["Core levels after adsorption of compounds of Mo on bare Rh(111), changing the ligands", "Core levels after adsorption of the compounds MCl5 on bare Rh(111), changing the central atom M", "Core levels after adsorption of MoCl5 on the close-packed faces of bare metals, changing the metal"], "slab": "The slab was cut from the bulk crystal, with 4 atomic layers. The lowest 2 are held at the bulk's places. Here its cell has 64 Rh, Mo and 5 Cl in all, on 0.99 nm², which makes 1.01 of the added species per nm².", "definition": "A binding energy is the energy that takes one electron out of that atom's core shell, with the other electrons relaxed and the nuclei held, as in the main line of an X-ray photoelectron spectrum (XPS). It counts from the Fermi level. For a shift from a gas, the clean face's work function is added. A shift is this line less the other, so that a positive one is a higher binding energy. Its initial-state part is the change in the depth of the shell's Kohn–Sham level without a hole, and its final-state part is the rest, which is negative where the hole is better screened. Satellites, multiplets and vibrations are left out.", "method": "Plane-wave PAW DFT in VASP 6.6.1, in r²SCAN, RPBE and PBEsol, all on that one structure, with a cutoff of 450 eV, real-space projectors, Gaussian smearing of 0.15 eV, a Γ-centred 3×3 mesh, and the Coulomb kernel cut off across the vacuum. The PAW files are Rh, Mo_sv and Cl_GW. Each energy is the difference of two self-consistent total energies, with and without the hole (ΔSCF). The hole is spherical and has no spin, and the rest of the core is frozen. The runs are spin-polarised, with a free moment. The electron goes to the Fermi level. Our own classical correction, for a charge and its mirror image with the calculated dipole, takes out the repulsion of the hole's periodic images. Charges are Bader's, from critic2, and count the hole's own. They're only a rough guide to a shift, since a hole makes its atom's basin swell, and the border between two atoms of one element moves easily. So a species' gain of Bader electrons overstates what the hole draws from the slab, most of all where its atom is bonded to the surface. A bond here is a distance within about 0.4 Å of the sum of two covalent radii.", "scale": "The calculation gives only differences, so each functional is made to match one measured line of each element, which no shift depends on: Mo 3d5/2 at 227.9 eV from the Fermi level in molybdenum (as given by the X-Ray Data Booklet); Cl 2p3/2 at 207.39 eV in HCl gas (as given by Beach, 1985); Rh 3d5/2 at 307.2 eV from the Fermi level in rhodium (as given by the X-Ray Data Booklet).", "known_errors": "Our lab check was on faces of metals, clean and with atoms or small molecules. r²SCAN missed 19 measured shifts of the substrate's own top atoms by 0.07 eV on average, or 20% of their mean size (RPBE by 0.06 eV and PBEsol by 0.06 eV), and by 0.1 at most, and had the right sign in 15 of the 15 of 0.2 eV or more. It missed 34 binding energies by 0.20 eV on average, or 0.05% (RPBE by 0.26 eV and PBEsol by 0.27 eV), and by 0.7 at most. In a change of those from one species or surface to another it missed by 0.29 eV, or 23% of the changes' mean size. That met our own marks. It had no case like this one, with such a species on this sort of substrate, so these values' errors may be larger. A transition metal's own line in a compound is less sure: r²SCAN missed 6 measured shifts of Ti, Cr, Fe and Co between gases by 0.45 eV on average, or 18% (HSE06 by 0.30 eV). The scale of Mo is set in a metallic crystal, and carries over to other materials less well. On such scales r²SCAN's binding energies of gases were off from measurements by -0.1 to +0.1 eV for Sn, -1.2 to -0.3 eV for Ti, -1.1 to -0.3 eV for Cr, +0.3 to +0.4 eV for Fe and +0.2 to +0.9 eV for Co (at most 0.3%), and no other element was tested. A distance between such a line and another element's has that error too, and shifts between like compounds should be surer. On the molecules by which we chose the PAW files, r²SCAN's shifts differed on average from those of all-electron PySCF, whose whole core relaxes, by 0.17 eV for Mo (3%; 4 molecules; 0.04 eV in the final-state part alone) and 0.09 eV for Cl (3%; 7 molecules; 0.03 eV in the final-state part alone). No all-electron calculation has tested the frozen core of Rh. In tests on Al, Cu or Ru, a line moved by 0.02 eV on average and 0.07 at most with the holes twice as far apart, at the same coverage (6 holes, in PBEsol); by 0.01 eV on average and 0.02 at most with a finer k-mesh (6 holes, in PBEsol); by 0.04 eV on average and 0.14 at most with a cutoff of 600 eV and exact projectors (6 holes, in r²SCAN). At the top of a tall species the holes' distance moved one by 0.11 eV. No thicker slab of a metal was tested. No shift of a surface species from a free molecule was checked against measurements, and such a one also has the error of the face's vacuum level. The lines are for this coverage, and include the field of the species in the other cells. In three PBEsol tests outside metals, a quarter of the coverage moved a line by 0.14 to 0.37 eV, or 14 to 27% of the species' change to the vacuum level. A line also depends on its structure: bonds 0.02 Å shorter moved one molecule's Hf 4f by 0.22 eV.", "doubts_on_the_structure": ["Its energy counts from a magnetic state of the clean slab, 0.2 eV below the one whose lines are given here."], "substrate": {"about": "Its own lines are of a hole in a supercell of 64 atoms of the bulk crystal, at the slab's calculated lattice. The scales' crystals have lattices of their own, so even a pure metal's line can differ a little from the one that sets its scale.", "binding_energy_eV": {"Rh 3d5/2": {"r²SCAN": 307.22, "RPBE": 307.22, "PBEsol": 307.22}}, "clean_face's_work_function_eV": {"r²SCAN": 5.14, "RPBE": 4.97, "PBEsol": 5.29}, "work_function_with_the_species_in_r²SCAN_eV": 5.72}, "lines": [{"line": "Mo 3d5/2", "atom": "Mo1", "which_is": "Mo in MoCl5, bonded to 5 Cl, and to 3 Rh of the surface", "atoms_like_it_with_itself": 1, "bond_lengths_ang": {"Cl": [2.33, 2.4, 2.4, 2.59, 2.59], "surface Rh": [2.42, 2.84, 2.84]}, "height_over_the_clean_face's_outermost_heavy_atom_ang": 2.2, "doubt": "The atom has a moment, so its measured line is split by the hole's spin, and this is only about the mean of those parts. ", "binding_energy_eV": {"r²SCAN": 228.77, "RPBE": 228.6, "PBEsol": 228.58}, "shifts": [{"from": "free Mo(CO)6's Mo bonded to 6 C", "eV": {"r²SCAN": -0.95, "RPBE": -1.14, "PBEsol": -0.92}, "initial-state_part_in_r²SCAN_eV": 2.16, "final-state_part_in_r²SCAN_eV": -3.11}], "in_r²SCAN": {"bader_charge_without_and_with_the_hole_e": [1.58, 1.13], "species'_gain_of_bader_electrons_with_the_hole": 1.24, "moment_without_and_with_the_hole_muB": [1.15, 0.07], "correction_for_the_hole's_images_already_included_eV": 0.0}}, {"line": "Cl 2p3/2", "atom": "Cl2", "which_is": "Cl in MoCl5, bonded to Mo, and to 2 Rh of the surface", "atoms_like_it_with_itself": 2, "bond_lengths_ang": {"Mo": [2.59], "surface Rh": [2.43, 2.52]}, "height_over_the_clean_face's_outermost_heavy_atom_ang": 2.1, "binding_energy_eV": {"r²SCAN": 198.59, "RPBE": 198.66, "PBEsol": 198.73}, "shifts": [{"from": "free HCl's Cl bonded to H", "eV": {"r²SCAN": -3.67, "RPBE": -3.76, "PBEsol": -3.38}, "initial-state_part_in_r²SCAN_eV": 0.93, "final-state_part_in_r²SCAN_eV": -4.6}], "in_r²SCAN": {"bader_charge_without_and_with_the_hole_e": [-0.45, -0.02], "species'_gain_of_bader_electrons_with_the_hole": 0.7, "correction_for_the_hole's_images_already_included_eV": 0.0}}, {"line": "Cl 2p3/2", "atom": "Cl3", "which_is": "Cl in MoCl5, bonded to Mo, and to Rh of the surface", "atoms_like_it_with_itself": 2, "bond_lengths_ang": {"Mo": [2.4], "surface Rh": [2.36]}, "height_over_the_clean_face's_outermost_heavy_atom_ang": 2.5, "binding_energy_eV": {"r²SCAN": 198.4, "RPBE": 198.46, "PBEsol": 198.5}, "shifts": [{"from": "free HCl's Cl bonded to H", "eV": {"r²SCAN": -3.86, "RPBE": -3.96, "PBEsol": -3.61}, "initial-state_part_in_r²SCAN_eV": 0.57, "final-state_part_in_r²SCAN_eV": -4.43}], "in_r²SCAN": {"bader_charge_without_and_with_the_hole_e": [-0.44, 0.0], "species'_gain_of_bader_electrons_with_the_hole": 0.73, "correction_for_the_hole's_images_already_included_eV": -0.01}}, {"line": "Cl 2p3/2", "atom": "Cl4", "which_is": "Cl in MoCl5, bonded to Mo", "atoms_like_it_with_itself": 1, "bond_lengths_ang": {"Mo": [2.33]}, "height_over_the_clean_face's_outermost_heavy_atom_ang": 4.5, "doubt": "The hole draws much of an electron from the slab, although it lies over 4 Å above the surface. That state may be weak in a spectrum, whose main line would then lie higher.", "binding_energy_eV": {"r²SCAN": 197.25, "RPBE": 197.41, "PBEsol": 197.47}, "shifts": [{"from": "free HCl's Cl bonded to H", "eV": {"r²SCAN": -5.01, "RPBE": -5.01, "PBEsol": -4.64}, "initial-state_part_in_r²SCAN_eV": -0.94, "final-state_part_in_r²SCAN_eV": -4.07}], "in_r²SCAN": {"bader_charge_without_and_with_the_hole_e": [-0.5, 0.03], "species'_gain_of_bader_electrons_with_the_hole": 0.89, "correction_for_the_hole's_images_already_included_eV": -0.1}}, {"line": "Rh 3d5/2", "atom": "Rh5", "which_is": "surface Rh bonded to 9 Rh, and to Cl and Mo of the species", "atoms_like_it_with_itself": 2, "bond_lengths_ang": {"Rh": "2.66 to 2.78", "species Cl": [2.36], "species Mo": [2.84]}, "height_over_the_clean_face's_outermost_heavy_atom_ang": 0.2, "binding_energy_eV": {"r²SCAN": 307.06, "RPBE": 307.05, "PBEsol": 307.05}, "shifts": [{"from": "the substrate's own line", "eV": {"r²SCAN": -0.16, "RPBE": -0.17, "PBEsol": -0.16}, "initial-state_part_in_r²SCAN_eV": -0.27, "final-state_part_in_r²SCAN_eV": 0.11}], "in_r²SCAN": {"bader_charge_without_and_with_the_hole_e": [0.03, -0.08], "correction_for_the_hole's_images_already_included_eV": 0.0}}, {"line": "Rh 3d5/2", "atom": "Rh6", "which_is": "surface Rh bonded to 9 Rh, and to Cl of the species", "atoms_like_it_with_itself": 4, "bond_lengths_ang": {"Rh": "2.64 to 2.72", "species Cl": [2.52]}, "height_over_the_clean_face's_outermost_heavy_atom_ang": 0.1, "binding_energy_eV": {"r²SCAN": 306.88, "RPBE": 306.87, "PBEsol": 306.88}, "shifts": [{"from": "the substrate's own line", "eV": {"r²SCAN": -0.34, "RPBE": -0.34, "PBEsol": -0.34}, "initial-state_part_in_r²SCAN_eV": -0.42, "final-state_part_in_r²SCAN_eV": 0.08}], "in_r²SCAN": {"bader_charge_without_and_with_the_hole_e": [0.06, -0.06], "correction_for_the_hole's_images_already_included_eV": 0.0}}, {"line": "Rh 3d5/2", "atom": "Rh7", "which_is": "surface Rh bonded to 9 Rh, and to Mo of the species", "atoms_like_it_with_itself": 1, "bond_lengths_ang": {"Rh": "2.60 to 2.74", "species Mo": [2.42]}, "height_over_the_clean_face's_outermost_heavy_atom_ang": -0.1, "binding_energy_eV": {"r²SCAN": 307.08, "RPBE": 307.1, "PBEsol": 307.08}, "shifts": [{"from": "the substrate's own line", "eV": {"r²SCAN": -0.14, "RPBE": -0.12, "PBEsol": -0.13}, "initial-state_part_in_r²SCAN_eV": -0.32, "final-state_part_in_r²SCAN_eV": 0.18}], "in_r²SCAN": {"bader_charge_without_and_with_the_hole_e": [-0.1, -0.2], "correction_for_the_hole's_images_already_included_eV": 0.0}}], "agreement_of_the_functionals": {"shifts_whose_sign_they_agree_on": 7, "shifts_whose_sign_they_disagree_on": 0, "their_mean_span": "0.20 eV, or 10% of the shifts' mean size"}, "clean_face's_top_atoms'_binding_energies_in_r²SCAN_eV": ["Rh bonded to 9 Rh, 0.0 Å deep: 306.79", "Rh bonded to 12 Rh, 2.2 Å deep: 307.41"], "structure": {"about": "In Å, with z along the outward normal. The atoms with lines are numbered, and the rest of the species and the slab's nearest atoms follow.", "cell_ang": [[10.714, 0.0, 0.0], [-5.357, 9.279, 0.0], [0.0, 0.0, 21.0]], "atoms": ["Mo1 0.00 0.00 0.00", "Cl2 -2.50 -0.67 -0.09", "Cl3 0.57 -2.31 0.29", "Cl4 -0.44 0.26 2.27", "Rh5 1.93 0.45 -2.03", "Rh6 -3.46 0.44 -2.14", "Rh7 -0.78 0.45 -2.25", "Cl -0.66 2.50 -0.09", "Cl 2.29 0.65 0.29", "Rh 0.58 -1.90 -2.03", "Rh -2.15 -1.92 -2.15", "Rh 0.59 2.82 -2.15", "Rh -2.11 2.78 -2.14", "Rh 0.58 1.21 -4.34", "Rh -0.76 -1.11 -4.34", "Rh -2.11 1.22 -4.37", "Rh -4.77 1.20 -4.30", "Rh 4.59 0.45 -2.18", "Rh 3.27 2.77 -2.19", "Rh -4.78 2.76 -2.17", "Rh -3.44 -1.10 -4.34", "Rh -4.82 -1.89 -2.20", "Rh 3.27 -1.89 -2.18", "Rh 1.89 -1.09 -4.28", "Rh 3.25 1.21 -4.33", "Rh -6.13 -4.16 -2.20", "Rh 1.91 -4.20 -2.19", "Rh 4.59 5.06 -2.19"]}, "run_times": ["the ground state of a slab in VASP, in PBEsol and then RPBE and then r²SCAN (70 atoms): 6,266 s on 16 vCPUs (Intel Xeon).", "a core hole of a slab in VASP, in PBEsol and then RPBE and then r²SCAN, 7 runs (70 atoms): 4,944 to 9,440 s each on 16 vCPUs (AMD EPYC, Intel Xeon)."]}